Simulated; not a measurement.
{"formula": "Zr5Mo", "space_group": "C2/m", "property": "surface energy and work function", "of": {"face": "(0 0 1)", "termination": "half a plane of Zr, with Zr at 1.33 Å and Zr at 2.47 Å beneath it as cut"}, "method": {"name": "r²SCAN on a slab", "program": "dft", "known_error": "In our r²SCAN tests, work functions were 0.2 eV too low on average and up to 0.7 (37 faces of 16 crystals), and five elements' mean surface energies within 21% of measurement; compounds' are untested."}, "notes": ["The surface stress is rough: in our test on one face of a metal, it went from 0.8 to 1.9 N/m with the mesh and the thickness.", "The cut leaves half of one plane on each side, and a face that ends in a whole plane can have very different values.", "The cut breaks 37.0 Zr–Zr (3.09 to 3.49 Å) bonds per nm², for the two new faces together.", "The slab is bare and stoichiometric. A learned potential (PET-OMat) chose its cut and starting positions, from which r²SCAN relaxed it. A reconstruction may have been missed, and no other thickness was tried."], "values": {"surface_energy_J_per_m2": 1.61, "work_function_eV": 3.43, "tensile_surface_stress_averaged_over_directions_N_per_m": 1.1, "outer_atoms_move_out_from_slab_middle_A": {"Zr": -0.26}}, "structure": {"cell": {"a": 11.1, "b": 3.413, "c": 7.367, "beta": 110.17}, "sites": [["Zr", "2a", 0, 0, 0], ["Zr", "4i", 0.3347, 0, 0.1917], ["Zr", "4i", 0.3548, 0, 0.6424], ["Mo", "2c", 0, 0, 0.5]], "relaxed_in": "r²SCAN", "starting_structure": "a calculated one from the Alexandria database", "slab": {"atoms": 24, "thickness_A": 13.8, "surface_cell": {"a": 3.41, "b": 11.1, "gamma": 90.0}}}, "ground_state": {"method": "r²SCAN", "program": "dft", "energy_above_hull_meV_per_atom": 59, "magnetic_order": "none"}, "notes_on_the_results": {"notes": ["Another cut of this face gives 1.59 J/m², as the mean of its two sides."]}, "run_times": {"this_property": ["The learned potential PET-OMat, first guess at the structure, which DFT may not use (6 atoms): 10 s on 4 vCPUs (AMD EPYC).", "The learned potential PET-OMat, screening and relaxations of candidate slabs, 3 runs (at most 112 atoms): from 31 s (1 face) to 3.3 min (14 faces) on 16 vCPUs (AMD EPYC), summing to 4.6 min.", "r²SCAN relaxation in a fixed cell, 2 runs (cell with vacuum): 28 s (18 atoms, 55 k-points, 5 steps) and 42 s (24 atoms, 44 k-points, 6 steps) on 16 vCPUs.", "r²SCAN single point, 2 runs (cell with vacuum): 47 s (18 atoms, 128 k-points) and 59 s (24 atoms, 80 k-points) on 16 vCPUs (Intel Xeon).", "r²SCAN single point (6 atoms, 1,664 k-points): 1.9 min on 4 vCPUs (AMD EPYC 7R13).", "r²SCAN single point (12 atoms, 800 k-points): 3 s on one H100 GPU.", "r²SCAN relaxation in a fixed cell, 3 runs (cell with vacuum): from 33 s (12 atoms, 121 k-points, 6 steps) to 72 s (18 atoms, 55 k-points, 6 steps) on 16 vCPUs, summing to 2.8 min.", "r²SCAN single point, 6 runs: from 16 s (6 atoms, 1,456 k-points) to 63 s (12 atoms, 832 k-points) on 16 vCPUs, summing to 3.6 min.", "Together these used 3.8 vCPU-hours and 3 s of an H100.", "These runs were for 5 cuts of its faces together."]}}